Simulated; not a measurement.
{"formula": "Sm3Ga", "space_group": "Pm-3m", "property": "electron–phonon coupling and superconductivity", "method": {"name": "Harmonic phonons and their coupling to the electrons by linear response in r²SCAN, without spin–orbit coupling, and then the isotropic Eliashberg equations, with an assumed μ* of 0.13, the conventional value (arXiv:cond-mat/9604124), which we take at the phonons' root mean square energy", "program": "our DFT code", "known_error": "In our tests on 39 superconductors it gave 0.3 to 5.5 times the measured transition temperature, and typically 1.3 times, on 20 its λ was typically 1.5 times the value inferred from experiment, and a few metals that hardly superconduct, or don't, got transitions of up to 12 K, but no crystal in those tests has 4f moments."}, "notes": ["The mesh of phonons stands for a supercell 20 Å wide. The electrons' smearing of 0.4 eV, with which the phonons were calculated, can hide a weak charge-density wave. For the sums over the Fermi surface, the phonons and their coupling were interpolated onto a much denser mesh.", "Our own script gets the gap at 0 K, which is Δ and not 2Δ, from the isotropic transition by Mitrović's fit, the coherence length from that gap, and the penetration depth from λ and the plasma energy, as means over directions for a crystal without defects.", "The remaining notes are on the crystal's structure and ground state.", "A real form can lie above another if it is made at high pressure or temperature. DFT can also misrank two forms, as r²SCAN puts rutile above anatase, and hcp Co above bcc.", "Sm is calculated as trivalent, with its 4f electrons held in the core, so their moment and levels are left out. Its PAW file is pslibrary's, regenerated with an added f projector that was set by agreement with VASP."], "values": {"electron_phonon_coupling_lambda": 1.53, "lambda_by_the_element_that_moves": {"Sm": 1.42, "Ga": 0.12}, "three_lowest_branches_share_of_lambda_percent": 46, "most_strongly_coupled_share_of_the_zone_that_gives_half_of_lambda_percent": 38, "superconducting_temperature_without_4f_moments_K": 8.9, "superconducting_temperature_at_other_mu_star_without_4f_moments_K": {"0.10": 10, "0.16": 7.8}, "superconducting_temperature_anisotropic_without_4f_moments_K": 9.1, "superconducting_temperature_by_mcmillans_formula_without_4f_moments_K": 8.3, "superconducting_temperature_by_allen_and_dynes_formula_without_4f_moments_K": 9.2, "superconducting_gap_without_4f_moments_meV": 1.7, "gap_spread_without_4f_moments_percent": 27, "london_penetration_depth_without_4f_moments_nm": 78, "coherence_length_without_4f_moments_nm": 19, "sommerfeld_coefficient_with_phonon_enhancement_mJ_per_K2_per_mol_of_formula_units": 28, "states_of_both_spins_at_fermi_level_per_eV_per_atom": 1.16, "plasma_energy_eV": 4.0, "root_mean_square_fermi_speed_1e6_m_per_s": 0.38, "coupling_weighted_logarithmic_mean_phonon_energy_meV": 6.7, "coupling_weighted_root_mean_square_phonon_energy_meV": 8.3, "lambda_times_mean_square_phonon_energy_meV2": 100, "phonon_energy_below_which_half_of_lambda_lies_meV": 7.0, "highest_phonon_energy_meV": 19}, "structure": {"cell": {"a": 4.78}, "sites": [["Sm", "3c", 0, 0.5, 0.5], ["Ga", "1a", 0, 0, 0]], "relaxed_in": "r²SCAN", "starting_structure": "a calculated one from the Materials Project"}, "ground_state": {"method": "r²SCAN", "program": "our DFT code", "energy_above_hull_meV_per_atom": 81, "magnetic_order_without_4f_moments": "none"}, "notes_on_the_results": {"notes": ["The anisotropic transition temperature is from equations that let the gap vary over the Fermi surface, and follow the density of states away from the Fermi level. At a quarter of that temperature, the middle 90% of the states at the Fermi level have gaps of 1.44 to 1.90 meV, a spread of 27% of their mean.", "With an eighth of the points on the mesh for the Fermi surface, λ comes out within 1%, and the transition within 0.1 K. The full mesh's density of states is within 3% of the converged one. There were 4 runs, in which the phonons' mesh, the k-points and the Fermi surface's mesh stood for supercells of the following widths. At 14, 43 and 96 Å, the softest phonons depended much on their interpolation, and λ was 1.54. At 17, 33 and 116 Å, a calculated phonon was imaginary, at 1.0i meV, and λ was 1.53. At 17, 50 and 116 Å, λ was 1.53. The run at 20, 61 and 122 Å gave this result. Since another run had very soft or imaginary phonons, the crystal may be nearly unstable, and the result is rougher than usual. Plainly interpolated, some phonons would be imaginary, and only their correction on a finer mesh of k-points makes them real, so λ is rougher than usual.", "Its λ is over 1.3, and one so large is often overstated. In our test, three compounds with one got about two to four times the λ that measurements give. The 4f moments of Sm, which would break the pairs and could remove any transition, are left out.", "The remaining notes are on the crystal's structure and ground state.", "Another structure of this formula, one from Alexandria in space group Immm, lies 31 meV per atom below the crystal."]}, "run_times": {"this_property": ["Our DFT code, r²SCAN single point (4 atoms, 5×5×5 k-mesh): 3 s on 4 vCPUs (AMD EPYC).", "Our DFT code, r²SCAN relaxation, 2 runs (4 atoms, 2 steps): 4 s (500 k-points) and 11 s (2,048 k-points) on 4 vCPUs.", "Our DFT code, r²SCAN DFPT electron–phonon coupling with its ground state, Boltzmann resistivity and Eliashberg equations, 3 runs (4 atoms): from 3.1 min (256 k-points, 32-point q-mesh, 10,976-point fine k- and q-mesh) to 7.8 min (864 k-points, 32-point q-mesh, 10,976-point fine k- and q-mesh) on 16 vCPUs, summing to 16 min.", "Our DFT code, r²SCAN DFPT electron–phonon coupling with its ground state, Boltzmann resistivity and Eliashberg equations (4 atoms, 1,458 k-points, 54-point q-mesh, 11,664-point fine k- and q-mesh): 5.4 min on 60 vCPUs (Intel Xeon).", "Together these used 9.7 vCPU-hours."]}}